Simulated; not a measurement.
{"formula": "Cs2OsO5", "space_group": "Fmm2", "property": "orbital make-up of the electronic states", "method": {"name": "r²SCAN+rVV10, with Löwdin's projections of the states", "program": "our DFT code", "known_error": "In our tests on 61 crystals, our DFT code and VASP agreed within 0.05 eV on a centre and 1 point on a share nine times in ten, but another choice of orbitals often changes a share by 10 to 60% of itself, and typically moves a centre by 0.1 eV, or by 0.3 for an early metal's d and 0.7 for a metal's p."}, "notes": ["Our DFT code projects the states on free atoms' orbitals, made orthogonal by Löwdin's method, and our own script averages over energy, so counts and shares are approximate.", "A shell's centre is the mean energy of the middle 80% of its filled states, over all its element's atoms, and its marks are the means around their 10% and 90% points. Its count includes its share of the bonds, so a formally empty shell has one too.", "What a shell has below the lowest energy that is counted, as in the 2s bands of N, O and F, is left out, so its count can be short.", "Energies are from the valence-band top, and states are counted down to −12 eV, or −17 for Cs 5p. A shell may have gaps between its marks, so its centre is a mean and needn't be a level. Weight in a distant band can pull a mark far out, and the centre too.", "The shares of the highest filled and the lowest empty state are means over any states that are degenerate with them. Those within 0.3 eV can differ, since a flatter band nearby can outweigh that state.", "The rest of the states lies in shells that aren't named, such as most elements' outer s, or in no orbital, as between the atoms. Most metals' empty p shells aren't projected on, so their neighbours' counts and shares take in part of that weight.", "The empty d shell of Cs isn't projected on, so the other atoms' shares take in part of that weight.", "These states are calculated without spin–orbit coupling, which would split Cs 5p and Os 5d.", "The remaining notes are on the crystal's structure and ground state.", "The gap in r²SCAN+rVV10 is typically 20 to 30% too narrow, by our tests."], "values": {"filled_shells": {"Cs 5p": {"electrons_per_atom": 5.9, "centre_eV": -6.28, "lower_mark_eV": -6.9, "upper_mark_eV": -5.1}, "Os 5d": {"electrons_per_atom": 4.6, "centre_eV": -5.51, "lower_mark_eV": -6.7, "upper_mark_eV": -5.1}, "O 2p": {"electrons_per_atom": 4.8, "centre_eV": -2.22, "lower_mark_eV": -5.7, "upper_mark_eV": -0.4}}, "shares_within_0.3_eV_of_the_valence_band_top_percent": {"O 2p": 97, "the rest": 2}, "shares_within_0.3_eV_of_the_conduction_band_bottom_percent": {"O 2p": 52, "Os 5d": 42, "the rest": 6}, "shares_of_the_highest_filled_state_percent": {"O 2p": 96, "the rest": 3}, "shares_of_the_lowest_empty_state_percent": {"O 2p": 48, "Os 5d": 43, "the rest": 9}}, "structure": {"cell": {"a": 8.793, "b": 10.019, "c": 8.343}, "sites": [["Cs", "8b", 0.25, 0.25, 0], ["Os", "4a", 0, 0, 0.2613], ["O", "4a", 0, 0, 0.4701], ["O", "8c", 0, 0.1806, 0.245], ["O", "8d", 0.1815, 0, 0.1692]], "relaxed_in": "r²SCAN+rVV10", "starting_structure": "a calculated one from the Alexandria database"}, "ground_state": {"method": "r²SCAN+rVV10", "program": "our DFT code", "energy_above_hull_meV_per_atom": 32, "magnetic_order": "none"}, "notes_on_the_results": {"notes": ["The highest energy at which Cs 5p holds most of the states is −5.88 eV, and the next band begins 0.10 eV above that.", "The remaining notes are on the crystal's structure and ground state.", "The crystal lies 32 meV per atom above another structure of this formula, one built by analogy with a form of K₂OsO₅, in space group P6_3/m."]}, "run_times": {"this_property": ["Our DFT code, r²SCAN+rVV10 single point with density of states (8 atoms, 5×5×5 k-mesh, 11×11×11 k-mesh for the density of states): 37 s on 16 vCPUs (Intel Xeon)."]}}